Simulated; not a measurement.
{"formula": "Ag3MnI2F6", "space_group": "C2/m", "property": "relaxed structure and formation energy", "method": {"name": "r²SCAN+U (U = 1.7 eV on Mn)", "program": "dft", "known_error": "On oxides and halides with a U in our tests, it missed measured formation enthalpies by 0.03 eV per atom and volumes by 1% on average. Its competing phases and elements may have used any of our builds. Put on one zero, their energies agreed within 0.13 meV per atom in nine of ten, but about one magnetic run in fifty ended in another state."}, "notes": ["A learned potential took the relaxation's first steps, and DFT finished it. No distortion of lower symmetry was looked for, except any that an order of spins or orbitals brings, so the crystal may be unstable against one.", "The values with spin–orbit coupling rest on a further run, with no atom moved and the spins started along c. All the others leave it out.", "The hull is built from a list of measured and predicted phases of these elements, in the same method. Most of those were relaxed by a learned potential and then loosely by DFT, which in a few left the potential's cell as it was.", "The energies of the metals with a U, and of O₂, F₂ and Cl₂, each have a shift that is fitted to measured formation enthalpies.", "In our tests on fluorides of Cr and Co, the method favoured the metal's higher valence by about 0.2 eV per metal atom, which bears on the energy above the hull.", "The states at the Fermi level are averaged over about 0.1 eV.", "A label such as Ag1 counts that element's sites, in the structure's order.", "The formation energy is relative to fcc Ag, Mn's fitted energy, solid I₂ and F₂'s fitted energy.", "Our list of phases has no other structure of this formula, so none was compared.", "r²SCAN+U can choose the wrong magnetic order, or give one to a crystal that really has none."], "caution": "Some of these results are doubtful; see the notes after them.", "values": {"formation_energy_eV_per_atom": -1.522, "energy_above_hull_meV_per_atom": 57, "band_gap_eV": 0.0, "states_at_fermi_level_per_eV_per_atom": 0.38, "unenhanced_sommerfeld_coefficient_mJ_per_K2_per_mol_of_atoms": 0.9, "density_g_per_cm3": 5.52, "volume_Å3_per_atom": 18.72, "magnetic_order": "ferromagnetic", "kind_of_order_is_decided_in_this_method": true, "net_moment_μB_per_formula_unit": 2.61, "formation_energy_with_spin_orbit_eV_per_atom": -1.521, "band_gap_with_spin_orbit_eV": 0.0, "states_at_fermi_level_with_spin_orbit_per_eV_per_atom": 0.4, "dimensions_of_bonding": 3, "is_polar": false, "nearest_neighbours_Å": {"Mn–F": 1.82, "Ag–F": 2.56, "Ag–I": 2.7}, "neighbours": {"Ag1": "4 F at 2.69 Å and 2 I at 2.70 Å", "Ag2": "4 F (2 at 2.56 and 2 at 2.61 Å), 2 I at 2.74 Å and 2 Ag at 3.20 Å", "Mn": "6 F (2 at 1.82 and 4 at 1.83 Å) [MnF₆ octahedron]", "I": "3 Ag (1 at 2.70 and 2 at 2.74 Å)", "F1": "1 Mn at 1.82 Å and 2 Ag at 2.56 Å", "F2": "1 Mn at 1.83 Å and 2 Ag at 2.61 and 2.69 Å"}, "shortest_distances_of_other_pairs_Å": {"Ag–Mn": 3.56}, "lowest_mixture_of_other_formulas": [{"formula": "AgMnF4", "space_group": "P2_1/c", "share_of_atoms": 0.333, "formation_energy_eV_per_atom": -2.283, "structure_is_from": "our own calculations"}, {"formula": "AgI", "space_group": "P6_3mc", "share_of_atoms": 0.278, "formation_energy_eV_per_atom": -0.311, "structure_is_from": "the Materials Project"}, {"formula": "Ag2MnF5", "space_group": "C2/c", "share_of_atoms": 0.222, "formation_energy_eV_per_atom": -2.017, "structure_is_from": "OQMD"}, {"formula": "IF5", "space_group": "C2/c", "share_of_atoms": 0.167, "formation_energy_eV_per_atom": -1.703, "structure_is_from": "the Materials Project"}], "energy_above_that_mixture_meV_per_atom": 57}, "structure": {"cell": {"a": 12.724, "b": 6.409, "c": 5.512, "beta": 91.13}, "sites": [["Ag", "2a", 0, 0, 0], ["Ag", "4f", 0.25, 0.25, 0.5], ["Mn", "2d", 0, 0.5, 0.5], ["I", "4i", 0.2055, 0, 0.889], ["F", "4i", 0.3816, 0, 0.3099], ["F", "8j", 0.0604, 0.2967, 0.3175]], "relaxed_in": "r²SCAN+U (U = 1.7 eV on Mn)", "before_relaxation": {"source": "a calculated one from the Alexandria database", "space_group": "C2/m", "cell": {"a": 13.062, "b": 6.543, "c": 5.458, "beta": 90.07}, "sites": [["Ag", "2a", 0, 0, 0], ["Ag", "4f", 0.25, 0.25, 0.5], ["Mn", "2d", 0, 0.5, 0.5], ["I", "4i", 0.204, 0, 0.8917], ["F", "4i", 0.3822, 0, 0.3084], ["F", "8j", 0.0602, 0.2963, 0.3097]]}}, "notes_on_the_results": {"notes": ["Through its 2 I and 4 F, Ag1 shares corners with 8 Ag (Ag–F/I–Ag 113 to 115°) and 4 Mn. Through its 2 I and 4 F, Ag2 shares edges with 2 Ag and 2 Mn, and corners with 4 Ag (Ag–F/I–Ag 113 to 115°). Through its 6 F, Mn shares edges with 4 Ag, and corners with 4 Ag.", "Occupations of the d shells' natural orbitals, out of 1 for each spin, with U = 1.7 eV on Mn: Mn, majority 0.99 × 3, 0.42, 0.41 and minority 0.29 × 2, 0.13 × 2, 0.12.", "The electrons with a U may settle in several states, and this is the lowest that a search found in this cell.", "Its Fermi level lies about 0.6 eV below a gap of about 1.1 eV, with 1 hole between them for every 12 atoms.", "The crystal comes out as a metal with its U, which suits insulators: a U favours moments, and an order of charges or orbitals that would open a gap can be missed."]}, "run_times": {"relaxation_and_ground_state": ["The learned potential PET-OMat, first guess at the structure, which DFT may not use (12 atoms): 8 s on 4 vCPUs (AMD EPYC).", "r²SCAN+U single point, 13 runs (12 atoms): from 14 s (24 k-points, spin-polarised, light settings) to 55 s (48 k-points, spin-polarised) on 4 vCPUs (Intel Xeon), summing to 6.0 min.", "r²SCAN+U single point, 21 runs (spin-polarised, light settings): from 7 s (12 atoms, 144 k-points) to 91 s (48 atoms, 36 k-points) on 16 vCPUs, summing to 8.8 min.", "r²SCAN+U search for the lowest filling of the orbitals, 2 runs (12 atoms, 18 k-points, spin-polarised, light settings): 23 to 24 s each on 4 vCPUs (Intel Xeon).", "r²SCAN+U relaxation, 5 runs (spin-polarised): from 49 s (12 atoms, 384 k-points, 2 steps) to 4.7 min (48 atoms, 128 k-points, 2 steps) on 16 vCPUs (Intel Xeon), summing to 11 min.", "r²SCAN+U single point with band energies (12 atoms, 512 k-points, bands at 286 k-points, spin-polarised): 1.8 min on 16 vCPUs (Intel Xeon).", "r²SCAN+U single point with density of states (12 atoms, 90 k-points, 720-point k-mesh for the density of states, spin-polarised): 41 s on 16 vCPUs (Intel Xeon).", "r²SCAN+U+SOC single point with density of states (12 atoms, 90 k-points, 720-point k-mesh for the density of states): 95 s on 16 vCPUs (Intel Xeon).", "Together these used 6.8 vCPU-hours."]}}